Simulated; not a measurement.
{"formula": "K2MoH7", "space_group": "C2/c", "property": "electric field gradients and quadrupole couplings", "method": {"name": "r²SCAN", "program": "dft", "known_error": "In our tests on 74 crystals, none a known magnet or with a U, 83 quadrupole couplings lay typically 10% from the measured ones, but small ones can be far off, and in four salts with nearly degenerate d orbitals Fe's Mössbauer splittings were mostly 1.6 to 3 times too large."}, "notes": ["The gradients are for atoms at rest. Vzz is the tensor's principal value of largest size. A coupling is the size of eQVzz/h, for the isotope's tabulated quadrupole moment Q (Stone, IAEA, INDC(NDS)-0833, 2021). A site's number counts its element's sites in the structure's order.", "The gradients are those of the magnetic state, whose order, uneven filling of the orbitals or slight distortion can give a site a gradient or an asymmetry that the structure's symmetry forbids. Where it makes a site's atoms differ, the largest is given. An NQR line leaves out the hyperfine field of that order, which would split it.", "Our tests had no ²H.", "The remaining notes are on the crystal's structure and ground state.", "r²SCAN can choose the wrong magnetic order, or give one to a crystal that really has none."], "caution": "Some of these results are doubtful; see the notes after them.", "structure": {"cell": {"a": 12.434, "b": 6.228, "c": 6.661, "beta": 121.55}, "sites": [["K", "8f", 0.1699, 0.022, 0.1459], ["Mo", "4e", 0, 0.4844, 0.25], ["H", "4e", 0, 0.2005, 0.25], ["H", "8f", 0.0614, 0.4004, 0.0513], ["H", "8f", 0.1027, 0.2967, 0.8012], ["H", "8f", 0.1537, 0.3807, 0.4282]], "relaxed_in": "r²SCAN", "starting_structure": "a calculated one from the Alexandria database"}, "values": {"sites": {"K": {"Vzz_1e21_V_per_m2": 1.04, "asymmetry": 0.61, "Vzz_axis": "at 49° to the line to its nearest atom, an H", "isotope": "39K", "quadrupole_coupling_size_MHz": 1.51, "highest_NQR_line_MHz": 0.802}, "Mo": {"Vzz_1e21_V_per_m2": 13.7, "asymmetry": 0.14, "isotope": "95Mo", "quadrupole_coupling_size_MHz": 7.31, "highest_NQR_line_MHz": 2.18}, "H1": {"Vzz_1e21_V_per_m2": 0.91, "asymmetry": 0.09, "isotope": "2H", "quadrupole_coupling_size_MHz": 0.063, "highest_NQR_line_MHz": 0.048}, "H2": {"Vzz_1e21_V_per_m2": 0.6, "asymmetry": 0.88, "isotope": "2H", "quadrupole_coupling_size_MHz": 0.041, "highest_NQR_line_MHz": 0.04}, "H3": {"Vzz_1e21_V_per_m2": 0.96, "asymmetry": 0.07, "isotope": "2H", "quadrupole_coupling_size_MHz": 0.066, "highest_NQR_line_MHz": 0.051}, "H4": {"Vzz_1e21_V_per_m2": 0.93, "asymmetry": 0.06, "isotope": "2H", "quadrupole_coupling_size_MHz": 0.065, "highest_NQR_line_MHz": 0.049}}}, "ground_state": {"method": "r²SCAN", "program": "dft", "energy_above_hull_meV_per_atom": 4, "magnetic_order": "ferromagnetic", "kind_of_order_is_decided_in_this_method": false}, "notes_on_the_results": {"notes": ["Where the asymmetry is near 1, Vzz's sign and axis say little.", "The remaining notes are on the crystal's structure and ground state.", "The magnetic order is undecided, since the lowest states are too close to rank with confidence.", "Without a U, the gap in r²SCAN of a compound with moments on an open d shell can be several times too narrow."]}, "run_times": {"this_property": ["r²SCAN single point with electric field gradients (20 atoms, 6×6×6 k-mesh, spin-polarised): 17 s on 16 vCPUs (AMD EPYC)."]}}